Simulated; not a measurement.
{"formula": "Hf2Pd2AlSb", "space_group": "I-42d", "property": "core-level binding energy in X-ray photoemission", "of": {"line": "Pd 3d5/2"}, "method": {"name": "HSE06 without the valence electrons' spin–orbit coupling, with a core electron taken out of one atom in a supercell of 48 atoms, and the valence electrons relaxed (ΔSCF)", "program": "dft", "known_error": "In our tests without moments, this calculation in HSE06 put 15 measured lines of elements past Ti too low by 0.4 to 2.8 eV, so only differences between one element's crystals should be set against measurements."}, "notes": ["The hole leaves the supercell charged. The DFT code adds 0.11 eV for its periodic images, with the electrons' permittivity of 17.9 to 18.2 that it gives in r²SCAN.", "Counted from the valence band's top, an energy tells as much of that top as of the atom's charge, and a spectrum that is counted from the Fermi level would lie higher.", "If the valence band's top is mainly of the p states of Sb, spin–orbit coupling would raise it, and the energy with it, by tenths of an eV.", "The energies are the calculation's own, with no measured line to set their scale. In the supercell, the DFT code's search for a lower state of the electrons was off. Satellites, vibrations and surfaces are left out.", "The remaining notes are on the crystal's structure and ground state.", "In an intermetallic compound, boride, carbide or silicide of a transition metal, the gap in r²SCAN can be too wide as well as too narrow."], "values": {"binding_energy_from_the_valence_band_top_eV": 335.25, "counted_from": "the valence band's top"}, "structure": {"cell": {"a": 6.245, "c": 12.492}, "sites": [["Hf", "8c", 0, 0, 0.2449], ["Pd", "8d", 0.2425, 0.25, 0.125], ["Al", "4a", 0, 0, 0], ["Sb", "4b", 0, 0, 0.5]], "relaxed_in": "r²SCAN", "starting_structure": "a calculated one from the Open Quantum Materials Database"}, "ground_state": {"method": "r²SCAN", "program": "dft", "energy_above_hull_meV_per_atom": 0, "magnetic_order": "none"}, "notes_on_the_results": {"notes": ["The same calculation in plain r²SCAN gives 337.61 eV. Part of that difference is the core's own, and alike in all of the element's crystals."]}, "run_times": {"this_property": ["HSE06 single point (12 atoms, 32 k-points): 32 s on 16 vCPUs (AMD EPYC).", "r²SCAN DFPT permittivity and Born charges with their ground state (12 atoms, 147 k-points, further k-points of its own for the field's response): 78 s on 16 vCPUs (AMD EPYC).", "pydefect, image-charge correction: 1 s on 4 vCPUs (Intel Xeon).", "HSE06 ΔSCF core-level binding energy from a ground state and a spin-polarised core-hole run (48 atoms, 8 k-points): 47 min on 32 vCPUs (Intel Xeon).", "r²SCAN single point (12 atoms, 32 k-points): 6 s on 4 vCPUs (AMD EPYC).", "r²SCAN ΔSCF core-level binding energy from a ground state and a spin-polarised core-hole run (48 atoms, 8 k-points): 6.4 min on 16 vCPUs (Intel Xeon).", "Together these used 27 vCPU-hours."]}}